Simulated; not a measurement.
{"formula": "Cm3NbO7", "space_group": "Cmcm", "property": "altermagnetism and spin splitting", "method": {"name": "r²SCAN", "program": "dft", "known_error": "Its classing of a given order agreed with a second analysis for all 137 antiferromagnets in our tests, and r²SCAN overstated the largest splitting by 40% in the one metal that we set against photoemission (Yang et al., arXiv:2405.12575)."}, "notes": ["These values belong to the calculated collinear order, which may well not be the real one, and another order would have others.", "The remaining notes are on the crystal's structure and ground state.", "Nearly all the compounds of Cm from which the hull is built are copies of like elements' compounds, so a missing competing phase is likelier than usual.", "The gap in r²SCAN is typically 20 to 30% too narrow, by our tests.", "With spin–orbit coupling a gap in r²SCAN is usually too narrow, so it needn't be nearer the real one than the gap without.", "r²SCAN can choose the wrong magnetic order, or give one to a crystal that really has none."], "caution": "Some of these results are doubtful; see the notes after them.", "structure": {"cell": {"a": 7.587, "b": 10.784, "c": 7.67}, "sites": [["Cm", "4a", 0, 0, 0], ["Cm", "8g", 0.2324, 0.2682, 0.25], ["Nb", "4b", 0, 0.5, 0], ["O", "4c", 0, 0.1345, 0.25], ["O", "4c", 0, 0.44, 0.25], ["O", "4c", 0, 0.8701, 0.25], ["O", "16h", 0.1924, 0.3776, 0.5313]], "relaxed_in": "r²SCAN", "starting_structure": "a guess, made by putting other elements into another crystal's structure, with its cell estimated from like compounds, by learned potentials and a fit to DFT's volumes"}, "values": {"is_altermagnet": true, "largest_spin_moment_within_a_sphere_μB": 6.43, "wave_type": "d", "mean_splitting_in_the_top_1_eV_of_filled_states_eV": 0.008, "mean_splitting_in_the_bottom_1_eV_of_empty_states_eV": 0.003, "largest_splitting_in_those_filled_states_eV": 0.055, "is_clearly_below_other_sorts_of_order": false, "best_other_order_less_best_altermagnet_meV_per_magnetic_atom": 0.4}, "ground_state": {"method": "r²SCAN", "program": "dft", "energy_above_hull_meV_per_atom": 8, "magnetic_order": "antiferromagnetic"}, "notes_on_the_results": {"notes": ["In the calculated order, spins are opposed in all of the Cm2–Cm2 pairs at 3.53 Å and in half of the Cm1–Cm2 pairs at 3.75 Å. An element's sites are numbered as they come in the structure. The real crystal's pattern can be another.", "It is an altermagnet, of d-wave type. No translation or inversion takes one spin's atoms to the other's, but a twofold rotation does. So the two spins' bands are split, with a sign that changes across two surfaces through Γ. Of the orders that were searched, the best that isn't an altermagnet lies within 0.5 meV per Cm of it, which is too close to rank. That compares the best order of each sort on the structure and k-points of the search's rougher runs, and so leaves out what each gains by relaxing. The two oppose about the same shares of the near pairs of spins, so a list of orders by those shares may show them as one. An order that alternates from cell to cell is no altermagnet. For each of the 5 distinct ways to double the cell, the one that is most like this order was also run, with no atom moved from this order's own relaxed structure. The lowest of those, which alternates across the (010) planes, lies within 0.5 meV per Cm of it, which is too close to rank. The energy that is given for the best other order counts the lowest of the doubled cells too.", "The splittings leave out spin–orbit coupling, and are between each band and the same band of the other spin at its k-point. A mean splitting is over a mesh of 251 k-points that is skewed to keep off the planes where symmetry allows no splitting. The largest splitting found in the top 1 eV of the filled states is 0.055 eV, between −0.43 and −0.38 eV from the valence top, at a point near k = (0.13, 0.5, 0.38). Bands are paired in order of energy, which understates a splitting where they cross. Here k is in the reciprocal axes of the conventional cell.", "The remaining notes are on the crystal's structure and ground state.", "The crystal lies 8 meV per atom above another structure of this formula, one built by analogy with a form of Sm₃NbO₇, in space group Pnma."]}, "run_times": {"this_property": ["r²SCAN single point with band energies (22 atoms, 128 k-points, bands at 125 k-points, spin-polarised): 3.0 min on 16 vCPUs (Intel Xeon).", "r²SCAN single point, 6 runs (spin-polarised): from 64 s to 4.1 min (both of those: 44 atoms, 32 k-points) on 16 vCPUs (Intel Xeon), summing to 13 min.", "Together these used 4.3 vCPU-hours."]}}